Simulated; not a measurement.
{"formula": "Sc6RuAs2", "space_group": "P-62m", "property": "relaxed structure and formation energy", "method": {"name": "r²SCAN", "program": "dft", "known_error": "On compounds other than oxides and halides in our tests, it missed measured formation enthalpies by 0.06 eV per atom and volumes by 1.6% on average. Its competing phases and elements may have used any of our builds. Put on one zero, their energies agreed within 0.13 meV per atom in nine of ten, but about one magnetic run in fifty ended in another state."}, "notes": ["A learned potential took the relaxation's first steps, and DFT finished it. No distortion of lower symmetry was looked for, except any that an order of spins or orbitals brings, so the crystal may be unstable against one.", "The hull is built from a list of measured and predicted phases of these elements, in the same method. Most of those were relaxed by a learned potential and then loosely by DFT, which in a few left the potential's cell as it was.", "In our tests the cohesive energies of 22 transition metals missed by 0.4 eV per atom on average, and a compound carries its elements' errors in proportion.", "The states at the Fermi level are averaged over about 0.1 eV.", "A label such as Sc1 counts that element's sites, in the structure's order.", "The formation energy is relative to hcp Sc (ferromagnetic in r²SCAN, unlike the real metal; the moments lower that metal by about 40 meV per Sc atom), hcp Ru and black As (not its usual form).", "Our list of phases has no other structure of this formula, so none was compared."], "caution": "Some of these results are doubtful; see the notes after them.", "structure": {"cell": {"a": 7.337, "c": 3.889}, "sites": [["Sc", "3f", 0.406, 0, 0], ["Sc", "3g", 0.7546, 0, 0.5], ["Ru", "1a", 0, 0, 0], ["As", "2d", "1/3", "2/3", 0.5]], "relaxed_in": "r²SCAN", "before_relaxation": {"source": "a calculated one from the Open Quantum Materials Database", "space_group": "P-62m", "cell": {"a": 7.329, "c": 3.855}, "sites": [["Sc", "3f", 0.4055, 0, 0], ["Sc", "3g", 0.7531, 0, 0.5], ["Ru", "1a", 0, 0, 0], ["As", "2d", "1/3", "2/3", 0.5]]}}, "values": {"formation_energy_eV_per_atom": -0.89, "energy_above_hull_meV_per_atom": 18, "cohesive_energy_eV_per_atom": 4.91, "band_gap_eV": 0.0, "states_at_fermi_level_per_eV_per_atom": 0.69, "unenhanced_sommerfeld_coefficient_mJ_per_K2_per_mol_of_atoms": 1.62, "density_g_per_cm3": 4.77, "volume_Å3_per_atom": 20.15, "magnetic_order": "ferromagnetic", "kind_of_order_is_decided_in_this_method": false, "net_moment_μB_per_formula_unit": 0.84, "dimensions_of_bonding": 3, "is_polar": false, "nearest_neighbours_Å": {"Sc–Ru": 2.65, "Sc–As": 2.82}, "neighbours": {"Sc1": "4 As at 2.96 Å, 1 Ru at 2.98 Å and 6 Sc (2 at 3.21 and 4 at 3.25 Å)", "Sc2": "2 Ru at 2.65 Å, 2 As at 2.82 Å and 8 Sc (2 at 3.12, 2 at 3.21 and 4 at 3.25 Å)", "Ru": "9 Sc (6 at 2.65 and 3 at 2.98 Å) [tricapped trigonal prism]", "As": "9 Sc (3 at 2.82 and 6 at 2.96 Å)"}, "shortest_distances_of_other_pairs_Å": {"Ru–Ru": 3.89}, "lowest_mixture_of_other_formulas": [{"formula": "Sc5As3", "space_group": "Pnma", "share_of_atoms": 0.593, "formation_energy_eV_per_atom": -1.244, "structure_is_from": "the Materials Project"}, {"formula": "Sc11Ru4", "space_group": "Fm-3m", "share_of_atoms": 0.37, "formation_energy_eV_per_atom": -0.411, "structure_is_from": "the Materials Project"}, {"formula": "Sc2Ru", "space_group": "I4/mmm", "share_of_atoms": 0.037, "formation_energy_eV_per_atom": -0.506, "structure_is_from": "OQMD"}], "energy_above_that_mixture_meV_per_atom": 18}, "notes_on_the_results": {"notes": ["Through its 4 As, Sc1 shares edges with 8 Sc, and corners with 16 Sc (Sc–As–Sc 68 to 139°). Through its 2 As, Sc2 shares edges with 2 Sc, and corners with 12 Sc (Sc–As–Sc 68 to 139°). That count leaves out Ru.", "The magnetic order is undecided, since the lowest states are too close to rank with confidence. DFT often gives a metal weak moments that the real one lacks, so this one's may not be real.", "In its magnetic order, a distortion shifts atoms by up to 0.08 Å, which is averaged out in the structure that is given."]}, "run_times": {"relaxation_and_ground_state": ["The learned potential PET-MAD, first guess at the structure, which DFT may not use (9 atoms): 12 s on 4 vCPUs (AMD EPYC).", "r²SCAN single point, 13 runs (9 atoms): from 16 s (270 k-points, light settings) to 94 s (637 k-points, spin-polarised) on 4 vCPUs (AMD EPYC), summing to 12 min.", "r²SCAN single point, 4 runs (spin-polarised): from 18 s (9 atoms, 270 k-points, light settings) to 2.0 min (18 atoms, 312 k-points) on 16 vCPUs (AMD EPYC), summing to 4.0 min.", "r²SCAN relaxation, 5 runs (spin-polarised): from 23 s (9 atoms, 250 k-points, 5 steps) to 71 s (18 atoms, 112 k-points, 7 steps) on 16 vCPUs (AMD EPYC), summing to 4.0 min.", "r²SCAN single point (18 atoms, 135 k-points, spin-polarised, light settings): 63 s on 16 vCPUs (AMD EPYC).", "r²SCAN single point with band energies (9 atoms, 624 k-points, bands at 198 k-points, spin-polarised): 69 s on 16 vCPUs (AMD EPYC).", "Together these used 3.5 vCPU-hours."]}}